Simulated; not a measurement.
{"material": "Fm-3m PrH₂(111) on R-3m Y₂C(0001)", "family": "joints between two conductors", "design": {"substrate": "Y2C", "film": "PrH2", "fit": 1}, "method": "One abrupt interface between two stoichiometric slabs in vacuum, at 0 K, with the film strained to the substrate. Indices are on the axes of each space group's standard setting. Each crystal was relaxed beforehand in r²SCAN+rVV10 in VASP. The learned potential PET-MAD ranked its faces and endings, and with D3 chose the arrangement, and but for magnetic metals and some other magnets set the film's thinning and inner displacements and each slab's far face, which DFT holds as they are. r²SCAN+rVV10 in our DFT code (PAW, 480 eV, dipole correction) relaxed up to 6 Å on each side of the interface, and the same atoms of each slab alone, for up to three pairs of endings. The values are those of the pair with the highest work of separation less the cost of its two cuts, which is the potential's less what the bare slabs gain in DFT.", "check_against_measurements": {"summary": "The works were compared with published values for 30 pairs. The 6 pairs of solid elements, whose values rest on estimated surface energies, were 0.27 J/m² off (root mean square), but the 24 of a metal on a carbide, nitride or boride, mostly measured as liquid drops and then raised by 28% (the median by which the solid metals' calculated surface energies exceed their liquids' measured surface tensions), were 1.3 J/m² too high on average, and their differences hardly beat predicting none (1.15 against 1.26 J/m²). The work functions of 41 faces, nearly all of elements, were 0.31 eV off, and 0.11 eV too low on average. Works between other compounds, and the distance, are unchecked. About a fifth of the library was added after this comparison: most of its magnets, ordered alloys and semimetals, every crystal of over 24 atoms, and those with Pr, Nd or a noble gas.", "properties": {"work of separation": {"bar": "missed, with an error in a change of 1.18 J/m², against a bar of 0.45 and 1.44 for predicting no change", "least_change_taken_as_resolved": "1.45 J/m²"}, "contact potential": {"bar": "missed, with an error in a change of 0.41 eV, against a bar of 0.30 and 0.82 for predicting no change", "least_change_taken_as_resolved": "0.45 eV"}}}, "warnings": ["The 4f electrons of Pr are held in the core, as for a trivalent atom, by pslibrary's PAW files with an added f projector that was set by agreement with VASP.", "Nothing tests how far the two crystals would react in time, or whether this interface could be grown. Other faces, endings or oxygen contents can give very different values."], "substrate": {"formula": "Y2C", "space_group": "R-3m", "lattice_lengths_A": [3.61, 3.61, 18.305], "face": "(0001)", "cells_in_the_ending": 1, "outer_planes_before_relaxing": "Y, C at 1.3 Å, Y at 2.7 Å", "on_the_relaxed_bare_face": "each element's outermost atom lies at a depth of 0.0 Å for Y and 1.2 Å for C", "bare_work_function_eV": 4.01}, "film": {"formula": "PrH2", "space_group": "Fm-3m", "lattice_lengths_A": [5.542, 5.542, 5.542], "face": "(111)", "cells_in_the_ending": 1, "outer_planes_before_relaxing": "H, Pr at 0.8 Å, H at 1.6 Å", "on_the_relaxed_bare_face": "each element's outermost atom lies at a depth of 0.0 Å for H and 0.9 Å for Pr", "note": "The lattice lengths are the unstrained crystal's, and the bare levels the strained film's.", "bare_work_function_eV": 2.72}, "fit": "7 cells of PrH₂(111) on 9 of Y₂C(0001), with [3-1-2] along [1-210], in 101.6 Å² and 138 atoms; the film is strained by +4.5% and +4.5% in the plane and −1.2% along its normal", "values": {"work_of_separation_J_per_m2": 1.22, "shortest_distance_across_A": 2.42, "contact_potential_eV": -1.29}, "standard_errors": {}, "definitions": {"work_of_separation_J_per_m2": "The energy to part the interface into two relaxed slabs, with the film still strained.", "shortest_distance_across_A": "The shortest distance between an atom of the substrate and one of the film.", "contact_potential_eV": "The film's work function less the substrate's, on the bare faces that join."}, "search": ["the learned potential PET-MAD, with D3's dispersion, relaxed 32 placings, and has a work of separation of 1.25 J/m² for this one", "Y₂C ends, before relaxing and in one cell of its face, in Y, C at 1.3 Å, Y at 2.7 Å", "PrH₂ ends, before relaxing and in one cell of its face, in H, Pr at 0.8 Å, H at 1.6 Å", "the potential has no spin, and was given La in place of Pr"], "other_endings": [], "bonding": "shortest distance across 2.42 Å (H–Y, the film's atom first); contacts within 1.17 times their covalent radii and 0.7 Å of both atoms' shortest: H–Y 5.9 per nm² at 2.42–2.51 Å, Pr–Y 3.0 per nm² at 3.34–3.35 Å", "structure": {"cell_A": [[10.831, 0.0, 0.0], [-5.415, 9.38, 0.0], [0.0, 0.0, 35.84]], "symbols": "Y C Y Y C Y Y C Y Y C Y Y C Y Y C Y Y C Y Y C Y Y C Y Y C Y Y C Y Y C Y Y C Y Y C Y Y C Y Y C Y Y C Y Y C Y H Pr H H Pr H H Pr H H Pr H H Pr H H Pr H H Pr H H Pr H H Pr H H Pr H H Pr H H Pr H H Pr H H Pr H H Pr H H Pr H H Pr H H Pr H H Pr H H Pr H H Pr H H Pr H H Pr H H Pr H H Pr H H Pr H H Pr H H Pr H", "substrate_atoms": 54, "positions_from_the_learned_potential_A": [[0.02, 2.1, 6.73], [1.82, 1.06, 8.02], [0.02, 0.01, 9.4], [1.85, 1.06, 12.81], [0.02, 0.02, 14.16], [0.0, 2.06, 15.5], [-1.79, 5.22, 6.73], [0.01, 4.18, 8.02], [-1.79, 3.14, 9.4], [-0.02, 4.13, 12.81], [9.01, 3.13, 14.16], [-1.92, 5.22, 15.45], [-3.59, 8.35, 6.73], [-1.79, 7.31, 8.02], [-3.59, 6.27, 9.4], [-1.8, 7.29, 12.78], [-3.62, 6.32, 14.15], [-3.52, 8.43, 15.45], [3.63, 2.1, 6.73], [5.43, 1.06, 8.02], [3.63, 0.01, 9.4], [5.46, 1.03, 12.81], [-1.74, 9.36, 14.15], [3.74, 2.07, 15.53], [1.82, 5.22, 6.73], [3.62, 4.18, 8.02], [1.82, 3.14, 9.4], [3.61, 4.16, 12.84], [1.83, 3.08, 14.19], [1.73, 5.1, 15.53], [0.02, 8.35, 6.73], [1.82, 7.31, 8.02], [0.02, 6.27, 9.4], [1.81, 7.25, 12.81], [-0.04, 6.2, 14.15], [0.05, 8.22, 15.45], [7.24, 2.1, 6.73], [9.04, 1.06, 8.02], [7.24, 0.01, 9.4], [9.03, 1.04, 12.81], [1.82, 9.36, 14.16], [7.24, 2.09, 15.5], [5.43, 5.22, 6.73], [7.23, 4.18, 8.02], [5.44, 3.14, 9.4], [7.19, 4.19, 12.81], [5.45, 3.16, 14.2], [5.36, 5.33, 15.52], [3.63, 8.35, 6.73], [5.43, 7.31, 8.02], [3.63, 6.27, 9.4], [5.41, 7.34, 12.81], [3.57, 6.26, 14.19], [3.6, 8.35, 15.5], [7.51, 5.54, 29.11], [2.86, 6.43, 28.27], [5.18, 5.98, 27.6], [2.86, 6.43, 25.93], [5.18, 5.98, 25.12], [7.5, 5.54, 24.31], [5.18, 5.98, 22.67], [7.51, 5.53, 21.85], [2.85, 6.43, 21.11], [7.55, 5.53, 19.4], [-4.17, 7.69, 18.66], [5.17, 5.88, 17.82], [3.64, 4.2, 29.11], [-1.0, 5.09, 28.27], [1.32, 4.64, 27.6], [-1.01, 5.09, 25.93], [1.31, 4.64, 25.12], [3.63, 4.2, 24.31], [1.3, 4.66, 22.67], [3.63, 4.19, 21.87], [-1.0, 5.09, 21.08], [3.62, 4.2, 19.45], [2.86, 6.46, 18.67], [1.39, 4.69, 17.83], [6.73, 1.52, 29.11], [2.09, 2.41, 28.27], [4.41, 1.96, 27.6], [2.08, 2.41, 25.93], [4.41, 1.97, 25.12], [6.73, 1.52, 24.31], [4.39, 1.96, 22.67], [6.72, 1.52, 21.87], [2.08, 2.41, 21.11], [6.71, 1.49, 19.43], [5.96, 3.73, 18.67], [4.31, 2.01, 17.83], [-0.23, 2.86, 29.11], [5.96, 3.75, 28.27], [8.28, 3.3, 27.6], [5.95, 3.75, 25.93], [8.27, 3.31, 25.12], [-0.23, 2.86, 24.31], [8.26, 3.3, 22.67], [-0.24, 2.86, 21.87], [5.95, 3.75, 21.11], [-0.27, 2.87, 19.44], [-0.91, 5.09, 18.66], [8.25, 3.23, 17.51], [2.86, 0.18, 29.11], [9.05, 1.07, 28.27], [0.54, 0.62, 27.6], [9.05, 1.07, 25.93], [0.54, 0.63, 25.12], [2.86, 0.18, 24.31], [0.53, 0.62, 22.67], [2.85, 0.17, 21.85], [9.04, 1.07, 21.13], [2.81, 0.13, 19.41], [2.05, 2.4, 18.67], [0.48, 0.66, 17.54], [0.54, 6.88, 29.11], [-4.1, 7.77, 28.27], [-1.78, 7.32, 27.6], [-4.1, 7.77, 25.93], [-1.78, 7.32, 25.12], [0.54, 6.88, 24.31], [-1.79, 7.32, 22.67], [0.53, 6.89, 21.85], [-4.12, 7.75, 21.08], [0.5, 6.93, 19.41], [-0.3, 9.19, 18.66], [-1.81, 7.32, 17.19], [4.41, 8.22, 29.11], [-0.23, 9.11, 28.27], [2.09, 8.66, 27.6], [-0.24, 9.11, 25.93], [2.09, 8.66, 25.12], [4.41, 8.22, 24.31], [2.08, 8.66, 22.67], [4.4, 8.21, 21.87], [-0.26, 9.13, 21.08], [4.42, 8.22, 19.44], [9.04, 1.07, 18.72], [2.14, 8.68, 17.51]], "relaxed_positions_A": [[0.02, 2.1, 6.73], [1.82, 1.06, 8.02], [0.02, 0.01, 9.4], [1.88, 1.04, 12.79], [0.05, -0.02, 14.1], [0.02, 2.02, 15.45], [-1.79, 5.22, 6.73], [0.01, 4.18, 8.02], [-1.79, 3.14, 9.4], [0.02, 4.14, 12.79], [9.05, 3.11, 14.1], [-1.87, 5.19, 15.44], [-3.59, 8.35, 6.73], [-1.79, 7.31, 8.02], [-3.59, 6.27, 9.4], [-1.77, 7.28, 12.77], [-3.58, 6.26, 14.15], [-3.52, 8.39, 15.43], [3.63, 2.1, 6.73], [5.43, 1.06, 8.02], [3.63, 0.01, 9.4], [5.46, 1.02, 12.78], [-1.74, 9.35, 14.14], [3.76, 2.07, 15.52], [1.82, 5.22, 6.73], [3.62, 4.18, 8.02], [1.82, 3.14, 9.4], [3.64, 4.15, 12.81], [1.85, 3.08, 14.17], [1.78, 5.09, 15.52], [0.02, 8.35, 6.73], [1.82, 7.31, 8.02], [0.02, 6.27, 9.4], [1.83, 7.24, 12.79], [0.01, 6.22, 14.16], [0.07, 8.25, 15.44], [7.24, 2.1, 6.73], [9.04, 1.06, 8.02], [7.24, 0.01, 9.4], [9.06, 1.03, 12.76], [1.84, 9.35, 14.09], [7.3, 2.07, 15.45], [5.43, 5.22, 6.73], [7.23, 4.18, 8.02], [5.44, 3.14, 9.4], [7.23, 4.18, 12.78], [5.47, 3.13, 14.17], [5.39, 5.3, 15.51], [3.63, 8.35, 6.73], [5.43, 7.31, 8.02], [3.63, 6.27, 9.4], [5.45, 7.3, 12.78], [3.62, 6.24, 14.18], [3.61, 8.37, 15.44], [7.48, 5.54, 28.91], [2.84, 6.43, 28.06], [5.16, 5.98, 27.4], [2.84, 6.43, 25.72], [5.16, 5.98, 24.92], [7.48, 5.54, 24.11], [5.17, 5.99, 22.52], [7.5, 5.53, 21.75], [2.86, 6.44, 21.01], [7.52, 5.55, 19.32], [-4.14, 7.76, 18.65], [5.21, 5.93, 17.84], [3.62, 4.2, 28.91], [-1.02, 5.09, 28.06], [1.3, 4.64, 27.4], [-1.03, 5.09, 25.72], [1.29, 4.64, 24.92], [3.61, 4.2, 24.11], [1.29, 4.66, 22.52], [3.62, 4.21, 21.78], [-0.99, 5.08, 20.98], [3.63, 4.2, 19.4], [2.9, 6.37, 18.66], [1.35, 4.71, 17.87], [6.71, 1.52, 28.91], [2.07, 2.41, 28.06], [4.39, 1.96, 27.4], [2.06, 2.41, 25.72], [4.38, 1.96, 24.92], [6.71, 1.52, 24.11], [4.39, 1.97, 22.52], [6.72, 1.53, 21.76], [2.06, 2.42, 21.02], [6.73, 1.49, 19.31], [5.88, 3.74, 18.66], [4.34, 1.96, 17.87], [-0.25, 2.86, 28.91], [5.94, 3.75, 28.06], [8.26, 3.3, 27.4], [5.93, 3.75, 25.72], [8.25, 3.3, 24.92], [-0.25, 2.86, 24.11], [8.27, 3.31, 22.52], [-0.25, 2.86, 21.75], [5.93, 3.74, 21.01], [-0.26, 2.87, 19.32], [-0.97, 5.07, 18.65], [8.22, 3.37, 17.38], [2.84, 0.18, 28.91], [9.03, 1.07, 28.06], [0.52, 0.62, 27.4], [9.03, 1.07, 25.72], [0.52, 0.62, 24.92], [2.84, 0.18, 24.11], [0.52, 0.63, 22.52], [2.84, 0.18, 21.75], [9.04, 1.07, 21.03], [2.86, 0.15, 19.33], [2.11, 2.47, 18.66], [0.6, 0.67, 17.45], [0.52, 6.88, 28.91], [-4.12, 7.77, 28.06], [-1.8, 7.32, 27.4], [-4.13, 7.77, 25.72], [-1.8, 7.32, 24.92], [0.52, 6.88, 24.11], [-1.8, 7.33, 22.5], [0.53, 6.9, 21.75], [-4.14, 7.75, 20.98], [0.52, 6.89, 19.33], [-0.23, 9.14, 18.65], [-1.77, 7.31, 17.16], [4.39, 8.22, 28.91], [-0.25, 9.11, 28.06], [2.07, 8.66, 27.4], [-0.26, 9.11, 25.72], [2.06, 8.66, 24.92], [4.39, 8.22, 24.11], [2.07, 8.67, 22.52], [4.39, 8.24, 21.75], [-0.25, 9.15, 20.98], [4.43, 8.24, 19.31], [9.06, 1.08, 18.63], [2.06, 8.6, 17.39]], "largest_force_eV_per_A": 0.075}, "run_times": ["structure search with the learned potential PET-MAD and D3 (138 atoms): 162 s on 16 vCPUs (AMD EPYC).", "r²SCAN+rVV10 relaxation of a slab in our DFT code, 2 runs (54 to 138 atoms): 142 to 1,580 s each on 16 vCPUs (AMD EPYC, Intel Xeon).", "r²SCAN+rVV10 single point of a slab in our DFT code, 2 runs (54 to 138 atoms): 160 to 1,069 s each on 16 vCPUs (AMD EPYC).", "r²SCAN+rVV10 relaxation of a slab in our DFT code (84 atoms): 76 s on 16 vCPUs (AMD EPYC).", "r²SCAN+rVV10 single point of a slab in our DFT code (84 atoms): 46 s on 16 vCPUs (AMD EPYC)."]}